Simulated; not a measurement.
{"material": "amorphous SiO₂/largely crystalline HfO₂ with an oxide layer of 50% Ac and 50% Ce, at 3.6×10¹⁴ cations/cm²", "family": "thinner and thicker dipole layers between amorphous silica and largely crystalline hafnia", "design": {"dopant": "Ce", "codopant": "Ac", "share": 50, "cations": 4}, "added_cations_1e14_per_cm2": {"Ac": 1.81, "Ce": 1.81}, "method": "Learned potentials made this structure. NEP89 quenched the two films, and PET-MAD relaxed them, and then, with every mass set to 25 u, melted the middle of the stack at 5000 K, held it at 3200 K for 4.5 ps, cooled it to 1400 K in 9 ps and then to 100 K, and relaxed it. r²SCAN at 500 eV (PAW, Γ point, dipole correction) then relaxed it for up to 12 steps, towards 0.12 eV/Å. Atoms tagged 0 stayed where the potentials put them, and those tagged 2 moved as one body. The undoped stacks' and crystalline oxides' values were calculated beforehand in the DFT code, with the same PAW files. A threshold shift is the vacuum step of a blank, which is the same stack with a layer of HfO₂, less this stack's. The blank's layer has as many cations as this one. What HSE06 adds to the blank is taken from a blank with eight. No cell was tested for whether bonds still join the silica to the hafnia.", "check_against_measurements": "At this dose the method failed its check. With La, Al and Y, mean shifts from the blank were 0.165 V off, where predicting no shift gives 0.166, though the three came out in the measured order. From the stack with no layer, which wasn't the check's zero, they were 0.05 V off. The measured values were interpolated or scaled from other doses, and the other elements and quantities are unchecked at this one. No measured shift was compared for Ac. No measured shift was compared for Ce.", "limits": "There is no silicon channel, gate metal or fixed charge, and the layer was put at the interface by hand. The potentials have no explicit long-range electrostatics. PET-MAD's energies favour large dipoles more than r²SCAN's do, so it probably exaggerates differences between layers. The slab's free faces can set its gap. The melt's height is fixed by an assumed volume for each oxide, which the added thickness mostly repeats.", "note": "This is one small glass. Its step scatters from glass to glass by 0.6 to 1.2 V, depending on the layer, so only the mean of many is a prediction. A state's shares are as the DFT code divides it among the atoms, and another division would give other shares.", "zero_of_the_shifts": "The blank only adds HfO₂ to HfO₂, which should shift nothing, yet its vacuum step lies 0.21 ± 0.05 V from that of the stack with no layer, for an unknown cause. So the zero of these shifts is unsure by about that much, and those from the blank were mostly more negative than the measured ones.", "threshold_shift_of_all_cells_V": {"mean": -0.385, "standard_error": 0.079, "cells": 124, "mean_from_the_stack_with_no_layer": -0.179}, "r2SCAN": {"vacuum_step_hafnia_less_silica_eV": -1.183, "slab_gap_eV": 0.945, "highest_filled_state_shares": {"Si": 0.04, "O": 0.92, "Hf": 0.0, "Ac": 0.03, "Ce": 0.02}, "lowest_empty_state_shares": {"Si": 0.0, "O": 0.02, "Hf": 0.0, "Ac": 0.0, "Ce": 0.98}, "threshold_shift_V": -0.138, "largest_force_left_eV_per_angstrom": 0.118, "dopants": {"Ac": {"effective_coordination_number": 4.98, "oxygen_bond_angstrom": 2.465, "share_of_its_oxygens_on_Si": 0.75, "share_of_its_oxygens_on_Hf": 0.42}, "Ce": {"effective_coordination_number": 4.59, "oxygen_bond_angstrom": 2.256, "share_of_its_oxygens_on_Si": 0.92, "share_of_its_oxygens_on_Hf": 0.25}}, "Si_O_Si_bridges": 39, "oxygens_on_one_Si": 18, "O_O_bonds": 0}, "structure_from_the_learned_potentials": {"cell_angstrom": [10.5, 10.5, 28.0], "elements": "Si Si O O O O Si Si O Si Si Si O O Si O O O O O Si Si Si O Si Si O O Si Si O Si O O O O O Si Si O O O O O O O O O O O Si O Si O O O Si O O O Si O O O O O O O O Si Si O O O O O Hf Hf Hf O O O Hf O O O O O Hf O Hf O Hf O O O O Hf O O Hf O Hf Hf Hf O O Hf Hf O Hf O O O O O Hf O O O O O Hf Hf Hf O Hf O Hf O O O O O O Hf O O O O O Hf O Hf Ac O Ac O Ce O O O Ce O O", "tags": "11101110100010000010101010011111000100001110011001001010010111100110010111211111121212222121212112221222111211222212111221212112221111222222112111111111111", "positions_angstrom": [[3.681, 10.307, 15.179], [8.023, 1.159, 9.115], [1.826, 5.681, 9.519], [2.651, 1.291, 7.182], [4.791, 9.351, 14.362], [9.377, 1.174, 10.078], [6.345, 9.714, 13.881], [8.625, 1.405, 6.073], [3.94, 10.464, 16.809], [2.862, 2.906, 7.113], [1.826, 6.92, 8.465], [10.411, 3.842, 6.023], [3.081, 4.044, 11.093], [6.499, 3.457, 7.346], [7.624, 4.631, 7.39], [4.256, 3.054, 6.191], [7.015, 5.874, 6.566], [8.949, 10.359, 5.65], [8.743, 9.908, 12.218], [7.37, 8.236, 5.524], [0.465, 1.621, 10.318], [3.783, 0.12, 7.22], [2.199, 4.109, 9.747], [3.461, 9.398, 6.188], [7.981, 8.533, 11.821], [7.291, 8.768, 8.731], [8.755, 1.414, 7.716], [8.8, 7.148, 12.254], [9.772, 6.638, 13.431], [7.178, 3.983, 10.179], [0.937, 3.052, 9.668], [8.348, 4.388, 15.166], [2.096, 7.242, 5.319], [6.136, 8.044, 7.84], [7.091, 1.838, 5.586], [1.592, 3.09, 13.986], [9.135, 4.276, 6.936], [0.604, 6.722, 5.807], [6.324, 7.329, 6.377], [3.176, 3.6, 8.571], [0.978, 0.389, 17.042], [0.333, 2.072, 11.87], [7.091, 2.358, 9.705], [7.843, 4.937, 8.954], [9.776, 2.42, 5.441], [7.359, 9.574, 15.166], [1.602, 8.378, 9.155], [1.421, 3.504, 6.606], [3.222, 7.095, 7.642], [8.054, 3.758, 11.528], [3.409, 7.758, 6.164], [8.639, 8.682, 7.771], [4.479, 4.728, 11.649], [4.869, 7.239, 5.655], [6.597, 8.595, 12.719], [10.0, 7.893, 5.542], [8.78, 8.806, 6.123], [2.976, 9.051, 11.252], [7.026, 10.352, 8.978], [5.688, 4.564, 10.532], [0.769, 1.798, 13.418], [4.066, 6.304, 11.984], [1.295, 0.322, 13.558], [5.224, 0.85, 6.995], [3.758, 9.966, 8.681], [0.827, 6.278, 13.015], [4.888, 4.035, 13.008], [0.204, 5.249, 5.186], [0.657, 6.54, 7.424], [2.512, 9.603, 9.785], [5.748, 2.313, 6.474], [1.512, 0.428, 9.965], [8.994, 3.725, 16.551], [6.338, 2.399, 19.202], [7.957, 2.473, 22.809], [9.528, 5.03, 14.122], [7.416, 6.219, 17.459], [4.837, 4.158, 18.645], [4.824, 7.732, 18.733], [3.746, 1.252, 14.569], [0.746, 9.44, 19.136], [2.707, 5.977, 22.802], [10.271, 7.518, 18.68], [10.399, 2.475, 22.751], [7.435, 3.23, 14.517], [7.959, 5.971, 22.804], [2.701, 9.476, 22.806], [10.353, 7.728, 20.795], [9.104, 7.724, 22.381], [6.474, 0.754, 13.34], [6.517, 9.472, 21.281], [0.905, 4.745, 16.648], [9.105, 0.722, 22.383], [3.759, 5.926, 18.932], [7.63, 4.219, 20.992], [2.649, 6.078, 15.008], [6.268, 6.056, 19.141], [3.851, 0.724, 22.382], [5.103, 0.722, 20.797], [7.632, 0.72, 20.995], [10.405, 4.172, 18.432], [5.104, 7.722, 20.794], [3.851, 7.725, 22.378], [3.853, 4.224, 22.383], [10.42, 0.898, 18.658], [6.25, 0.966, 17.071], [3.852, 2.42, 18.608], [1.268, 5.977, 21.275], [7.232, 9.564, 17.191], [1.085, 5.873, 19.054], [6.517, 5.971, 21.28], [7.631, 7.724, 20.993], [5.103, 4.223, 20.798], [10.354, 0.724, 20.796], [1.053, 2.542, 19.075], [10.4, 5.976, 22.748], [2.54, 5.985, 17.236], [6.146, 7.768, 17.145], [6.455, 4.141, 17.332], [2.381, 7.728, 20.987], [2.382, 0.727, 20.99], [3.615, 9.507, 19.066], [6.516, 2.47, 21.282], [1.16, 4.897, 14.614], [1.265, 9.477, 21.276], [8.76, 0.46, 17.484], [4.815, 0.74, 18.646], [10.395, 9.477, 22.751], [1.268, 2.476, 21.278], [2.706, 2.476, 22.807], [3.811, 4.47, 16.858], [8.64, 8.128, 17.654], [9.087, 5.766, 18.535], [3.531, 7.726, 17.186], [5.142, 9.472, 22.749], [9.104, 4.221, 22.379], [5.148, 2.472, 22.755], [5.15, 5.976, 22.754], [7.952, 9.473, 22.814], [2.382, 4.226, 20.992], [9.825, 7.621, 14.664], [7.601, 2.424, 17.607], [10.354, 4.222, 20.793], [2.277, 9.343, 17.487], [10.256, 9.848, 15.056], [0.999, 7.716, 17.157], [4.915, 3.14, 15.05], [2.393, 9.283, 15.252], [8.174, 1.846, 12.579], [6.267, 9.531, 19.057], [7.556, 5.74, 15.542], [9.75, 1.754, 14.116], [3.002, 7.735, 13.001], [7.585, 8.225, 10.239], [9.106, 2.597, 18.871]]}, "structure_after_r2SCAN": {"cell_angstrom": [10.5, 10.5, 28.0], "elements": "Si Si O O O O Si Si O Si Si Si O O Si O O O O O Si Si Si O Si Si O O Si Si O Si O O O O O Si Si O O O O O O O O O O O Si O Si O O O Si O O O Si O O O O O O O O Si Si O O O O O Hf Hf Hf O O O Hf O O O O O Hf O Hf O Hf O O O O Hf O O Hf O Hf Hf Hf O O Hf Hf O Hf O O O O O Hf O O O O O Hf Hf Hf O Hf O Hf O O O O O O Hf O O O O O Hf O Hf Ac O Ac O Ce O O O Ce O O", "tags": "11101110100010000010101010011111000100001110011001001010010111100110010111211111121212222121212112221222111211222212111221212112221111222222112111111111111", "positions_angstrom": [[3.85, 10.22, 14.835], [8.024, 1.149, 9.104], [1.823, 5.676, 9.508], [2.651, 1.291, 7.182], [5.0, 9.24, 14.131], [9.392, 1.15, 10.057], [6.537, 9.597, 13.653], [8.625, 1.405, 6.073], [4.095, 10.449, 16.455], [2.862, 2.906, 7.113], [1.826, 6.92, 8.465], [10.411, 3.842, 6.023], [3.074, 4.014, 11.074], [6.499, 3.457, 7.346], [7.624, 4.631, 7.39], [4.256, 3.054, 6.191], [7.015, 5.874, 6.566], [8.949, 10.359, 5.65], [8.97, 9.726, 12.167], [7.37, 8.236, 5.524], [0.488, 1.604, 10.253], [3.783, 0.12, 7.22], [2.187, 4.106, 9.731], [3.461, 9.398, 6.188], [8.179, 8.39, 11.708], [7.291, 8.768, 8.731], [8.755, 1.414, 7.716], [8.992, 6.978, 12.016], [10.011, 6.45, 13.132], [7.187, 3.967, 10.148], [0.928, 3.044, 9.608], [8.579, 4.292, 14.883], [2.096, 7.242, 5.319], [6.136, 8.044, 7.84], [7.091, 1.838, 5.586], [1.79, 2.964, 13.838], [9.135, 4.276, 6.936], [0.604, 6.722, 5.807], [6.324, 7.329, 6.377], [3.176, 3.6, 8.571], [1.202, 0.297, 16.697], [0.358, 2.076, 11.799], [7.105, 2.346, 9.682], [7.843, 4.937, 8.954], [9.776, 2.42, 5.441], [7.587, 9.484, 14.904], [1.6, 8.373, 9.159], [1.421, 3.504, 6.606], [3.222, 7.095, 7.642], [8.09, 3.745, 11.475], [3.409, 7.758, 6.164], [8.639, 8.682, 7.771], [4.498, 4.705, 11.554], [4.869, 7.239, 5.655], [6.789, 8.42, 12.572], [10.0, 7.893, 5.542], [8.78, 8.806, 6.123], [3.027, 9.024, 11.221], [7.026, 10.352, 8.978], [5.682, 4.519, 10.432], [0.918, 1.704, 13.295], [4.121, 6.295, 11.814], [1.4, 0.213, 13.306], [5.224, 0.85, 6.995], [3.758, 9.966, 8.681], [1.056, 6.113, 12.668], [4.948, 4.066, 12.918], [0.204, 5.249, 5.186], [0.657, 6.54, 7.424], [2.532, 9.586, 9.777], [5.748, 2.313, 6.474], [1.529, 0.408, 9.938], [9.242, 3.656, 16.259], [6.589, 2.304, 18.864], [8.207, 2.387, 22.466], [9.766, 4.843, 13.801], [7.662, 6.146, 17.132], [5.088, 4.117, 18.319], [5.059, 7.667, 18.398], [3.881, 1.114, 14.133], [0.997, 9.357, 18.797], [2.958, 5.892, 22.46], [10.502, 7.43, 18.353], [10.649, 2.39, 22.409], [7.639, 3.109, 14.307], [8.209, 5.886, 22.461], [2.951, 9.391, 22.463], [10.603, 7.643, 20.452], [9.354, 7.639, 22.039], [6.656, 0.632, 13.101], [6.767, 9.387, 20.938], [1.144, 4.676, 16.34], [9.355, 0.636, 22.041], [3.986, 5.878, 18.64], [7.88, 4.134, 20.649], [2.837, 6.075, 14.671], [6.504, 5.969, 18.801], [4.101, 0.638, 22.039], [5.353, 0.637, 20.454], [7.882, 0.635, 20.653], [10.629, 4.082, 18.108], [5.354, 7.636, 20.452], [4.101, 7.64, 22.036], [4.104, 4.139, 22.04], [10.665, 0.82, 18.314], [6.46, 0.881, 16.736], [4.109, 2.367, 18.278], [1.518, 5.892, 20.933], [7.46, 9.487, 16.918], [1.326, 5.788, 18.726], [6.767, 5.886, 20.938], [7.881, 7.638, 20.651], [5.353, 4.137, 20.456], [10.605, 0.638, 20.453], [1.296, 2.457, 18.726], [10.65, 5.891, 22.406], [2.76, 5.931, 16.97], [6.386, 7.691, 16.825], [6.696, 4.067, 17.006], [2.631, 7.642, 20.644], [2.632, 0.641, 20.647], [3.848, 9.437, 18.725], [6.766, 2.384, 20.939], [1.384, 4.796, 14.342], [1.515, 9.392, 20.934], [8.986, 0.373, 17.172], [5.036, 0.678, 18.314], [10.645, 9.392, 22.408], [1.518, 2.39, 20.936], [2.956, 2.391, 22.464], [4.03, 4.432, 16.564], [8.883, 8.057, 17.332], [9.327, 5.691, 18.202], [3.769, 7.654, 16.853], [5.392, 9.387, 22.406], [9.354, 4.136, 22.036], [5.398, 2.387, 22.412], [5.4, 5.891, 22.412], [8.203, 9.387, 22.471], [2.632, 4.14, 20.649], [10.168, 7.389, 14.389], [7.836, 2.332, 17.278], [10.604, 4.136, 20.45], [2.496, 9.262, 17.171], [10.348, 9.691, 14.8], [1.234, 7.629, 16.842], [5.086, 2.947, 14.854], [2.609, 9.133, 14.896], [8.35, 1.805, 12.472], [6.491, 9.458, 18.74], [7.835, 5.673, 15.214], [9.92, 1.666, 14.03], [3.063, 7.645, 12.944], [7.684, 8.163, 10.162], [9.34, 2.508, 18.538]]}, "run_times": ["melt and quench of 2 cells with the learned potential PET-MAD, 64 runs (155 atoms): 1,849 to 4,348 s each on 4 vCPUs (AMD EPYC, Intel Xeon).", "r²SCAN relaxation, 128 runs (155 atoms): 403 to 8,822 s each on 16 vCPUs (AMD EPYC, Intel Xeon).", "HSE06 single point, 4 runs (155 atoms): 722 to 1,228 s each on 16 vCPUs (AMD EPYC, Intel Xeon)."]}